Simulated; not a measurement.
{"formula": "Hf2MnCu", "space_group": "P4/mmm", "property": "relaxed structure and formation energy", "method": {"name": "r²SCAN", "program": "dft", "known_error": "On magnetic metals in our tests, it missed measured formation enthalpies by 0.08 eV per atom and volumes by 2% on average. Its competing phases and elements may have used any of our builds. Put on one zero, their energies agreed within 0.13 meV per atom in nine of ten, but about one magnetic run in fifty ended in another state."}, "notes": ["A learned potential took the relaxation's first steps, and DFT finished it. No distortion of lower symmetry was looked for, except any that an order of spins or orbitals brings, so the crystal may be unstable against one.", "The values with spin–orbit coupling rest on a further run, with no atom moved and the spins started along c. All the others leave it out.", "The hull is built from a list of measured and predicted phases of these elements, in the same method. Most of those were relaxed by a learned potential and then loosely by DFT, which in a few left the potential's cell as it was.", "In our tests the cohesive energies of 22 transition metals missed by 0.4 eV per atom on average, and a compound carries its elements' errors in proportion.", "The states at the Fermi level are averaged over about 0.1 eV.", "The formation energy is relative to hcp Hf, antiferromagnetic δ-Mn (lower in r²SCAN than its usual form) and fcc Cu.", "r²SCAN can give a metal moments that are too large, or that the real one lacks, and can choose the wrong order."], "values": {"formation_energy_eV_per_atom": -0.093, "energy_above_hull_meV_per_atom": 81, "cohesive_energy_eV_per_atom": 5.05, "band_gap_eV": 0.0, "states_at_fermi_level_per_eV_per_atom": 0.71, "unenhanced_sommerfeld_coefficient_mJ_per_K2_per_mol_of_atoms": 1.67, "density_g_per_cm3": 11.41, "volume_Å3_per_atom": 17.3, "magnetic_order": "ferromagnetic", "kind_of_order_is_decided_in_this_method": true, "net_moment_μB_per_formula_unit": 1.92, "formation_energy_with_spin_orbit_eV_per_atom": -0.102, "band_gap_with_spin_orbit_eV": 0.0, "states_at_fermi_level_with_spin_orbit_per_eV_per_atom": 0.66, "dimensions_of_bonding": 3, "is_polar": false, "nearest_neighbours_Å": {"Hf–Cu": 2.8, "Hf–Mn": 2.85}, "neighbours": {"Hf": "4 Cu at 2.80 Å, 4 Mn at 2.85 Å and 6 Hf (4 at 3.19, 1 at 3.33 and 1 at 3.47 Å)", "Mn": "8 Hf at 2.85 Å and 4 Mn at 3.19 Å", "Cu": "8 Hf at 2.80 Å and 4 Cu at 3.19 Å"}, "shortest_distances_of_other_pairs_Å": {"Mn–Cu": 3.4}, "lowest_mixture_of_other_formulas": [{"formula": "Hf2Cu", "space_group": "I4/mmm", "share_of_atoms": 0.462, "formation_energy_eV_per_atom": -0.153, "structure_is_from": "the Materials Project"}, {"formula": "HfMn2", "space_group": "P6_3/mmc", "share_of_atoms": 0.375, "formation_energy_eV_per_atom": -0.192, "structure_is_from": "the Materials Project"}, {"formula": "Hf7Cu10", "space_group": "Cmce", "share_of_atoms": 0.164, "formation_energy_eV_per_atom": -0.19, "structure_is_from": "the Materials Project"}], "energy_above_that_mixture_meV_per_atom": 81}, "structure": {"cell": {"a": 3.19, "c": 6.798}, "sites": [["Hf", "2g", 0, 0, 0.2551], ["Mn", "1c", 0.5, 0.5, 0], ["Cu", "1d", 0.5, 0.5, 0.5]], "relaxed_in": "r²SCAN", "before_relaxation": {"source": "a calculated one from the Alexandria database", "space_group": "P4/mmm", "cell": {"a": 3.192, "c": 6.45}, "sites": [["Hf", "2g", 0, 0, 0.2361], ["Mn", "1c", 0.5, 0.5, 0], ["Cu", "1d", 0.5, 0.5, 0.5]]}}, "notes_on_the_results": {"notes": ["Another structure of this formula, one built by analogy with a form of Hf₂TcCu, in space group Fm-3m, lies 47 meV per atom above the crystal."]}, "run_times": {"relaxation_and_ground_state": ["The learned potential PET-OMat, first guess at the structure, which DFT may not use (4 atoms): 10 s on 4 vCPUs (Intel Xeon).", "r²SCAN single point, 18 runs: from 5 s (4 atoms, 720 k-points, light settings) to 42 s (8 atoms, 676 k-points, spin-polarised) on 4 vCPUs (AMD EPYC), summing to 5.8 min.", "r²SCAN relaxation, 2 runs (4 atoms, 6 steps): 15 s (576 k-points) and 30 s (486 k-points, spin-polarised) on 4 vCPUs (AMD EPYC).", "r²SCAN relaxation, 3 runs: from 16 s (4 atoms, 3,150 k-points, 6 steps) to 23 s (4 atoms, 3,072 k-points, spin-polarised, 4 steps) on 16 vCPUs (AMD EPYC), summing to 57 s.", "r²SCAN single point, 2 runs (4 atoms, 576 k-points, spin-polarised, light settings): 29 to 32 s each on 4 vCPUs (AMD EPYC).", "r²SCAN single point with band energies (4 atoms, 3,072 k-points, bands at 288 k-points, spin-polarised): 23 s on 16 vCPUs (AMD EPYC).", "r²SCAN single point with density of states (4 atoms, 2,000 k-points, spin-polarised): 36 s on 4 vCPUs (AMD EPYC).", "r²SCAN+SOC single point with density of states (4 atoms, 2,000 k-points): 33 s on 16 vCPUs (AMD EPYC).", "Together these used 64 vCPU-minutes."]}}